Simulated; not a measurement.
{"formula": "C11H14N4O9Zn", "space_group": "P-1", "property": "relaxed structure and formation energy", "method": {"name": "r²SCAN+rVV10", "program": "dft", "known_error": "On molecular and organic crystals with hydrogen in our tests, none with a Hubbard U, it put 14 formation energies 0.1 eV per atom below their measured enthalpies, and made volumes 5% too small, on average. Its competing phases and elements may have used any of our builds. Put on one zero, their energies agreed within 0.13 meV per atom in nine of ten, but about one magnetic run in fifty ended in another state."}, "notes": ["The hull is built from a list of measured and predicted phases of these elements, in the same method. Most of those were relaxed by a learned potential and then loosely by DFT, which in a few left the potential's cell as it was.", "The formation energy leaves out zero-point energy, which matters with so much hydrogen, and in our tests those of compounds rich in N–H bonds lay 0.06 to 0.19 eV per atom below their measured enthalpies.", "An organic compound can lie far above the hull and still keep, since its bonds change only over high barriers.", "The groups are judged by their atoms' distances, and leave out bonds to metals.", "A label such as C1 counts that element's sites, in the structure's order.", "The formation energy is relative to hcp Zn, graphite, O₂ molecules, N₂ molecules and H₂ molecules.", "Our list of phases has no other structure of this formula, so none was compared.", "The gap in r²SCAN+rVV10 is typically 20 to 30% too narrow, by our tests."], "values": {"formation_energy_eV_per_atom": -0.621, "energy_above_hull_meV_per_atom": 144, "cohesive_energy_eV_per_atom": 4.83, "band_gap_eV": 2.88, "gap_is_direct": true, "least_direct_gap_eV": 2.88, "density_g_per_cm3": 1.85, "volume_Å3_per_atom": 9.48, "magnetic_order": "none", "covalent_groups_of_non_metals_per_formula_unit": {"C9H4O6": 1, "C2H4N4": 1, "H2O": 3}, "dimensions_of_bonding": 1, "is_polar": false, "nearest_neighbours_Å": {"O–H": 0.97, "N–H": 1.01, "C–H": 1.08, "C–O": 1.23, "C–N": 1.31, "C–C": 1.39, "Zn–O": 1.95}, "neighbours": {"Zn": "3 O (1 at 1.95, 1 at 1.98 and 1 at 2.00 Å) and 1 N at 1.97 Å [ZnO₃N tetrahedron, angles 98 to 127°; 1 more O at 2.69 Å]", "C1, C8 and C11": "2 O at 1.23 to 1.32 Å (123° apart) and 1 C at 1.48 to 1.50 Å", "C2": "1 H at 1.08 Å and 2 N at 1.31 and 1.36 Å (N–C–N 113°)", "C3, C7 and C9": "3 C at 1.39 to 1.50 Å", "C4": "3 N (1 at 1.33, 1 at 1.34 and 1 at 1.35 Å)", "C5, C6 and C10": "1 H at 1.08 Å and 2 C at 1.39 to 1.40 Å (C–C–C 120 to 121°)", "O1 and O5": "2 H at 0.99 Å (105 to 107° apart)", "O2 and O6": "1 C at 1.28 Å and 1 Zn at 1.95 to 1.98 Å (C–O–Zn 108 to 114°)", "O3, O8 and O9": "1 C at 1.23 to 1.25 Å", "O4": "1 H at 1.00 Å and 1 C at 1.32 Å", "O7": "2 H at 0.97 and 1.00 Å (107° apart) and 1 Zn at 2.00 Å", "N1": "1 H at 1.03 Å, 1 C at 1.34 Å and 1 N at 1.37 Å (C–N–N 110°)", "N2": "2 C at 1.35 and 1.36 Å (105° apart) and 1 Zn at 1.97 Å", "N3": "1 C at 1.31 Å and 1 N at 1.37 Å (C–N–N 104°)", "N4": "2 H at 1.01 and 1.02 Å (118° apart) and 1 C at 1.33 Å", "H1 and H10": "1 N at 1.02 to 1.03 Å, facing 1 O at 1.76 to 1.83 Å (N–H···O 165 to 167°)", "H2, H5, H8 and H9": "1 O at 0.99 to 1.00 Å, facing 1 O at 1.66 to 1.71 Å (O–H···O 161 to 173°)", "H3, H6, H7 and H14": "1 C at 1.08 Å", "H4 and H11": "1 O at 0.97 to 0.99 Å, facing 1 O at 1.76 to 1.82 Å (O–H···O 165 to 170°)", "H12": "1 N at 1.01 Å, facing 1 O at 2.21 Å (N–H···O 139°)", "H13": "1 O at 1.00 Å, facing 1 N at 1.67 Å (O–H···N 172°)"}, "shortest_distances_of_other_pairs_Å": {"Zn–Zn": 3.89}, "lowest_mixture_of_other_formulas": [{"formula": "NH4CH2O2N", "space_group": "Ibam", "share_of_atoms": 0.423, "formation_energy_eV_per_atom": -0.731, "structure_is_from": "the Materials Project"}, {"formula": "NH4HCO3", "space_group": "Pccn", "share_of_atoms": 0.256, "formation_energy_eV_per_atom": -0.965, "structure_is_from": "the Materials Project"}, {"formula": "C", "share_of_atoms": 0.192}, {"formula": "ZnCO3", "space_group": "R-3c", "share_of_atoms": 0.128, "formation_energy_eV_per_atom": -1.623, "structure_is_from": "the Materials Project"}], "energy_above_that_mixture_meV_per_atom": 144}, "structure": {"cell": {"a": 7.525, "b": 9.688, "c": 11.354, "alpha": 84.47, "beta": 70.04, "gamma": 71.88}, "sites": [["Zn", "2i", 0.2336, 0.4838, 0.3525], ["C", "2i", 0.0044, 0.7573, 0.4001], ["C", "2i", 0.1112, 0.5365, 0.7118], ["C", "2i", 0.1407, 0.1062, 0.5345], ["C", "2i", 0.1613, 0.3745, 0.1407], ["C", "2i", 0.1832, 0.0851, 0.4072], ["C", "2i", 0.2325, 0.9979, 0.6034], ["C", "2i", 0.3161, 0.9548, 0.3496], ["C", "2i", 0.3628, 0.9245, 0.2155], ["C", "2i", 0.3704, 0.8701, 0.5456], ["C", "2i", 0.4101, 0.8486, 0.4185], ["C", "2i", 0.4845, 0.7607, 0.6163], ["O", "2i", 0.0076, 0.8029, 0.0672], ["O", "2i", 0.053, 0.6478, 0.4674], ["O", "2i", 0.0751, 0.7545, 0.2834], ["O", "2i", 0.2633, 0.0256, 0.1562], ["O", "2i", 0.272, 0.9481, 0.9361], ["O", "2i", 0.3893, 0.3516, 0.4465], ["O", "2i", 0.4551, 0.535, 0.2171], ["O", "2i", 0.4594, 0.7827, 0.7281], ["O", "2i", 0.4867, 0.8127, 0.1631], ["N", "2i", -0.0089, 0.6305, 0.893], ["N", "2i", 0.0882, 0.4337, 0.2565], ["N", "2i", 0.1655, 0.5744, 0.7984], ["N", "2i", 0.3515, 0.3344, 0.0707], ["H", "2i", 0.0095, 0.3174, 0.0318], ["H", "2i", 0.0264, 0.7795, 0.1493], ["H", "2i", 0.1125, 0.1695, 0.354], ["H", "2i", 0.114, 0.8451, 0.0186], ["H", "2i", 0.1817, 0.0419, 0.9211], ["H", "2i", 0.2151, 0.4859, 0.6242], ["H", "2i", 0.1972, 0.0152, 0.7026], ["H", "2i", 0.2968, 0.9908, 0.0691], ["H", "2i", 0.347, 0.8984, 0.8544], ["H", "2i", 0.4004, 0.2699, 0.9938], ["H", "2i", 0.4415, 0.6377, 0.2018], ["H", "2i", 0.4482, 0.3322, 0.1149], ["H", "2i", 0.4028, 0.5141, 0.7919], ["H", "2i", 0.5165, 0.7493, 0.3725]], "relaxed_in": "r²SCAN+rVV10", "before_relaxation": {"source": "a measured one from the Crystallography Open Database", "space_group": "P-1", "cell": {"a": 7.73, "b": 10, "c": 11.533, "alpha": 85.67, "beta": 71.59, "gamma": 69.56}, "sites": [["Zn", "2i", 0.2332, 0.4819, 0.3497], ["C", "2i", 0.0031, 0.7559, 0.3982], ["C", "2i", 0.1112, 0.5374, 0.7099], ["C", "2i", 0.1412, 0.1068, 0.5353], ["C", "2i", 0.1495, 0.3745, 0.1436], ["C", "2i", 0.1789, 0.0836, 0.412], ["C", "2i", 0.2377, 0.9997, 0.6019], ["C", "2i", 0.3123, 0.9523, 0.3544], ["C", "2i", 0.3557, 0.9211, 0.2224], ["C", "2i", 0.3733, 0.8729, 0.5451], ["C", "2i", 0.4091, 0.8495, 0.422], ["C", "2i", 0.4879, 0.7631, 0.6172], ["O", "2i", 0.0151, 0.7957, 0.066], ["O", "2i", 0.0557, 0.6479, 0.4633], ["O", "2i", 0.0659, 0.7495, 0.2854], ["O", "2i", 0.2553, 0.022, 0.1654], ["O", "2i", 0.2668, 0.9465, 0.9416], ["O", "2i", 0.3864, 0.3501, 0.4442], ["O", "2i", 0.4452, 0.5281, 0.2172], ["O", "2i", 0.4624, 0.7871, 0.726], ["O", "2i", 0.4754, 0.8079, 0.1703], ["N", "2i", 0.003, 0.6281, 0.8874], ["N", "2i", 0.0848, 0.4317, 0.2573], ["N", "2i", 0.1728, 0.5708, 0.7915], ["N", "2i", 0.3312, 0.3329, 0.071], ["H", "2i", 0.0036, 0.3396, 0.0437], ["H", "2i", 0.0105, 0.7733, 0.1393], ["H", "2i", 0.1166, 0.1544, 0.3671], ["H", "2i", 0.1183, 0.8088, 0.0203], ["H", "2i", 0.1797, 0.0232, 0.9326], ["H", "2i", 0.1944, 0.4953, 0.6342], ["H", "2i", 0.2098, 0.0145, 0.6854], ["H", "2i", 0.2767, 0.9931, 0.0958], ["H", "2i", 0.3525, 0.9024, 0.877], ["H", "2i", 0.3597, 0.2971, 0.9991], ["H", "2i", 0.4082, 0.6136, 0.2045], ["H", "2i", 0.4207, 0.3417, 0.0958], ["H", "2i", 0.4372, 0.5162, 0.786], ["H", "2i", 0.4994, 0.7636, 0.3836]]}}, "measured": ["Measured at 294 K: a = 7.730 Å, b = 10.000 Å, c = 11.533 Å, α = 85.67°, β = 71.59° and γ = 69.56° (Acta Crystallographica E, 2006; COD 2210694). The relaxed volume is 6.6% smaller. In the measured cell, the relaxed fractional coordinates put every atom but H within 0.17 Å of its measured place, and every H within 0.41 Å. A measured place of H is often rough, above all where it was found with X-rays, which hardly see H and put it too near the atom that it is bonded to."], "notes_on_the_results": {"notes": ["DFT reaches this structure both by itself and after a learned potential has taken the relaxation's first steps. No distortion of lower symmetry was looked for, except any that an order of spins or orbitals brings, so the crystal may be unstable against one.", "Its volume ends 7% smaller than in the measured structure from which it began. The calculation leaves out thermal and zero-point expansion.", "The strongest bonds, judged by their lengths, form chains and separate H₂O groups, and the shortest contact between those is O–H at 1.66 Å. Between atoms other than H it is O–O at 2.64 Å.", "No moments survive from a start with parallel spins.", "The band gap is direct, at the zone-boundary point k = (0, 0, 0.5). Here k is in the reciprocal axes of the conventional cell."]}, "run_times": {"relaxation_and_ground_state": ["The learned potential PET-MAD, first guess at the structure, which DFT may not use (78 atoms): 86 s on 4 vCPUs (AMD EPYC).", "r²SCAN+rVV10 single point, 2 runs (78 atoms, 12 k-points, spin-polarised): 15 to 16 s each on 16 vCPUs (AMD EPYC).", "r²SCAN+rVV10 relaxation, 5 runs (78 atoms): from 14 s (12 k-points, 2 steps) to 54 s (12 k-points, 16 steps) on 16 vCPUs (AMD EPYC), summing to 2.8 min.", "r²SCAN+rVV10 single point with band energies, 2 runs (78 atoms, 12 k-points): 23 s (bands at 32 k-points) and 50 s (bands at 95 k-points) on 16 vCPUs (AMD EPYC).", "Together these used 78 vCPU-minutes."]}}